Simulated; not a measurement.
{"formula": "HgCd3Se4", "space_group": "P-43m", "property": "surface energy and band edges", "of": {"face": "(1 1 0)", "terminations": ["Cd2Se2, with HgCdSe2 at 2.16 Å beneath it as cut", "HgCdSe2, with Cd2Se2 at 2.16 Å beneath it as cut"]}, "method": {"name": "r²SCAN+rVV10 on a slab, with HSE06 for the band edges that are marked so", "program": "dft", "known_error": "In our tests on ten faces, ionisation energies were on average 0.4 eV off in HSE06 and 0.8 in r²SCAN, and up to 1.1 and 1.7 too low (MgO), and seven faces' affinities 0.3 and 0.4 eV off on average, and up to 0.9 and 1.2; the surface energy is untested."}, "notes": ["The cut breaks 5.7 Cd–Se (2.64 Å) and 1.9 Hg–Se (2.66 Å) bonds per nm², for the two new faces together.", "The slab's two sides differ, so its energy and stress are their means, and any pair of numbers is in the order of the terminations.", "The slab is bare and stoichiometric. A learned potential (PET-OMat) chose its cut and starting positions, from which r²SCAN+rVV10 relaxed it, with its middle held. A reconstruction may have been missed.", "The remaining notes are on the crystal's structure and ground state.", "Without spin–orbit coupling, a narrow gap in r²SCAN+rVV10 of a compound of Sb, Te, Hg or Tl can be too wide as well as too narrow.", "With spin–orbit coupling a gap in r²SCAN+rVV10 is usually too narrow, so it needn't be nearer the real one than the gap without."], "structure": {"cell": {"a": 6.112}, "sites": [["Hg", "1a", 0, 0, 0], ["Cd", "3c", 0, 0.5, 0.5], ["Se", "4e", 0.2516, 0.2516, 0.2516]], "relaxed_in": "r²SCAN+rVV10", "starting_structure": "a calculated one from the Alexandria database", "slab": {"atoms": 40, "thickness_A": 21.6, "surface_cell": {"a": 6.11, "b": 8.64, "gamma": 90.0}}}, "values": {"mean_surface_energy_J_per_m2": 0.43, "ionisation_energy_eV": [5.81, 5.93], "electron_affinity_eV": [5.25, 5.37], "ionisation_energy_hse06_eV": [6.08, 6.2], "electron_affinity_hse06_eV": [5.02, 5.14], "mean_tensile_surface_stress_averaged_over_directions_N_per_m": 0.3, "outer_atoms_move_out_from_slab_middle_A": [{"Se": 0.22, "Cd": -0.54}, {"Hg": -0.54, "Cd": -0.57, "Se": 0.2}]}, "ground_state": {"method": "r²SCAN+rVV10", "program": "dft", "energy_above_hull_meV_per_atom": 9, "magnetic_order": "none"}, "notes_on_the_results": {"notes": ["The values leave out spin–orbit coupling, which takes the crystal's gap from 0.56 to 0.45 eV, and can move both band edges."]}, "run_times": {"this_property": ["The learned potential PET-OMat, first guess at the structure, which DFT may not use (8 atoms): 12 s on 4 vCPUs (Intel Xeon).", "The learned potential PET-OMat, screening and relaxations of candidate slabs, 4 runs (at most 128 atoms): from 32 s (1 face) to 2.4 min (9 faces) on 16 vCPUs, summing to 5.6 min.", "r²SCAN+rVV10 single point, 12 runs: from 28 s (32 atoms, 25 k-points, cell with vacuum) to 7.6 min (128 atoms, 21 k-points, cell with vacuum) on 16 vCPUs (AMD EPYC), summing to 30 min.", "r²SCAN+rVV10 single point, 9 runs: from 10 s (8 atoms, 160 k-points) to 4.2 min (8 atoms, 1,092 k-points) on 4 vCPUs, summing to 12 min.", "r²SCAN+rVV10 relaxation in a fixed cell, 4 runs (cell with vacuum): from 44 s (24 atoms, 12 k-points, 4 steps) to 2.7 min (48 atoms, 8 k-points, 6 steps) on 16 vCPUs (AMD EPYC), summing to 5.6 min.", "r²SCAN+rVV10 relaxation in a fixed cell (24 atoms, 16 k-points, cell with vacuum, 5 steps): 5 s on one H100 GPU.", "r²SCAN+rVV10 single point with band energies, 2 runs (cell with vacuum): 47 s (32 atoms, 25 k-points, bands at 13 k-points) and 97 s (40 atoms, 20 k-points, bands at 16 k-points) on 16 vCPUs (AMD EPYC).", "r²SCAN+rVV10 single point with band energies (8 atoms, 5×5×5 k-mesh, bands at 1 k-point): 9 s on 4 vCPUs (AMD EPYC).", "HSE06 single point (8 atoms, 5×5×5 k-mesh): 29 s on 16 vCPUs (Intel Xeon).", "HSE06 single point, 2 runs (24 atoms, cell with vacuum): 9.8 min (6 k-points) and 10 min (9 k-points) on 16 vCPUs (AMD EPYC).", "Together these used 18 vCPU-hours and 5 s of an H100.", "These runs were for 5 cuts of its faces together."]}}